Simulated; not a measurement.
{"formula": "PbClF", "space_group": "Pnma", "property": "relaxed structure and formation energy", "method": {"name": "r²SCAN", "program": "dft", "known_error": "On oxides and halides in our tests, it missed measured formation enthalpies by 0.07 eV per atom and volumes by 1% on average. Its competing phases and elements may have used any of our builds. Put on one zero, their energies agreed within 0.13 meV per atom in nine of ten, but about one magnetic run in fifty ended in another state."}, "notes": ["A learned potential took the relaxation's first steps, and DFT finished it. No distortion of lower symmetry was looked for, except any that an order of spins or orbitals brings, so the crystal may be unstable against one.", "The values with spin–orbit coupling rest on a further run, with no atom moved. All the others leave it out. In our tests on four compounds of Pb, formation energies lay 0.12 eV per atom below measured enthalpies on average without the coupling, and 0.03 below with it.", "The hull is built from a list of measured and predicted phases of these elements, in the same method. Most of those were relaxed by a learned potential and then loosely by DFT, which in a few left the potential's cell as it was.", "Without spin–orbit coupling, which lowers free atoms of Tl, Pb, Bi and Po, the cohesive energy is too high.", "The formation energy is relative to fcc Pb, Cl₂ molecules and F₂ molecules.", "Without spin–orbit coupling, the gap in r²SCAN of a halide of Tl or Pb is typically about 10% too narrow.", "With spin–orbit coupling a gap in r²SCAN is usually too narrow, so it needn't be nearer the real one than the gap without."], "structure": {"cell": {"a": 7.162, "b": 4.095, "c": 8.575}, "sites": [["Pb", "4c", 0.2069, 0.25, 0.099], ["Cl", "4c", 0.4637, 0.25, 0.8239], ["F", "4c", 0.3761, 0.25, 0.4538]], "relaxed_in": "r²SCAN", "before_relaxation": {"source": "a calculated one from the Alexandria database", "space_group": "Pnma", "cell": {"a": 7.2, "b": 4.136, "c": 8.766}, "sites": [["Pb", "4c", 0.2093, 0.25, 0.0979], ["Cl", "4c", 0.4608, 0.25, 0.8249], ["F", "4c", 0.3756, 0.25, 0.4562]]}}, "values": {"formation_energy_eV_per_atom": -2.02, "energy_above_hull_meV_per_atom": 15, "cohesive_energy_eV_per_atom": 3.69, "band_gap_eV": 4.18, "gap_is_direct": false, "least_direct_gap_eV": 4.55, "density_g_per_cm3": 6.91, "volume_Å3_per_atom": 20.96, "magnetic_order": "none", "formation_energy_with_spin_orbit_eV_per_atom": -1.901, "band_gap_with_spin_orbit_eV": 3.75, "least_direct_gap_with_spin_orbit_eV": 3.95, "dimensions_of_bonding": 3, "is_polar": false, "nearest_neighbours_Å": {"Pb–F": 2.41, "Pb–Cl": 2.99}, "neighbours": {"Pb": "3 F (1 at 2.41 and 2 at 2.47 Å) and 5 Cl (1 at 2.99, 2 at 3.07 and 2 at 3.19 Å) [1 more F at 3.27 Å]", "Cl": "5 Pb (1 at 2.99, 2 at 3.07 and 2 at 3.19 Å)", "F": "3 Pb (1 at 2.41 and 2 at 2.47 Å)"}, "shortest_distances_of_other_pairs_Å": {"Pb–Pb": 3.98}, "lowest_mixture_of_other_formulas": [{"formula": "Pb7Cl2F12", "space_group": "P-6", "share_of_atoms": 0.583, "formation_energy_eV_per_atom": -2.418, "structure_is_from": "the Materials Project"}, {"formula": "PbCl2", "space_group": "Pnma", "share_of_atoms": 0.417, "formation_energy_eV_per_atom": -1.399, "structure_is_from": "the Materials Project"}], "energy_above_that_mixture_meV_per_atom": -27}, "measured": ["Measured on PbClF (P4/nmm): band gap 5.2 eV (single crystal, reflection spectroscopy).", "Measured on PbFCl (matlockite, P4/nmm): density 7.12 g/cm³ (measured specific gravity).", "Measured on PbClF (P4/nmm): formation enthalpy -534.7 kJ/mol (298 K).", "Measured on PbClF (P4/nmm): formation enthalpy -534.7 kJ/mol, or -1.847 eV/atom (298 K).", "Measured on PbClF (P4/nmm): optical gap 4.59 eV (single crystal, transmission edge).", "Measured on PbClF (P4/nmm): volume 20.32 Å³/atom (diffraction).", "Measured on PbClF (P4/nmm): volume 20.31 Å³/atom (diffraction)."], "notes_on_the_results": {"notes": ["Through its 5 Cl and 3 F, Pb shares faces with 2 Pb, edges with 6 Pb, and corners with 8 Pb.", "The crystal lies 15 meV per atom above another structure of this formula, a measured one (COD 1536802) in space group P4/nmm. That structure has a formation energy of −2.035 eV per atom and 20.4 Å³ per atom, and is listed with 6 atoms in its primitive cell. On its own mesh of k-points, that structure's gap is 4.1 eV in r²SCAN.", "The relaxed crystal is itself among the listed phases, one built by analogy with a form of SnClF.", "No moments survive from a start with parallel spins.", "The band gap is indirect, from a point near k = (0, 0.44, 0) to the zone-boundary point k = (0.5, 0, 0.5). The least direct gap lies at the zone-boundary point k = (0.5, 0, 0.5). Here k is in the reciprocal axes of the conventional cell."]}, "run_times": {"relaxation_and_ground_state": ["The learned potential PET-MAD, first guess at the structure, which DFT may not use (12 atoms): 21 s on 4 vCPUs (AMD EPYC).", "r²SCAN single point, 2 runs (12 atoms): 17 s (45 k-points) and 18 s (40 k-points, spin-polarised) on 4 vCPUs (Intel Xeon).", "r²SCAN relaxation (12 atoms, 40 k-points, 8 steps): 29 s on 4 vCPUs (Intel Xeon).", "r²SCAN relaxation (12 atoms, 168 k-points, 2 steps): 10 s on 16 vCPUs (Intel Xeon).", "r²SCAN single point with band energies (12 atoms, 40 k-points, bands at 76 k-points): 13 s on 16 vCPUs (Intel Xeon).", "r²SCAN single point with band energies, 2 runs (12 atoms, 40 k-points): 18 s (bands at 10 k-points) and 40 s (bands at 53 k-points) on 4 vCPUs (Intel Xeon).", "r²SCAN+SOC single point with band energies, 2 runs (12 atoms, 45 k-points): 6 s (bands at 13 k-points) and 17 s (with a search for the band edges over many further k-points) on 16 vCPUs.", "Together these used 22 vCPU-minutes."]}}